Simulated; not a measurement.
{"formula": "SrPt3In2", "space_group": "P6/mmm", "property": "orbital make-up of the electronic states", "method": {"name": "r²SCAN, with Löwdin's projections of the states", "program": "our DFT code", "known_error": "In our tests on 61 crystals, our DFT code and VASP agreed within 0.05 eV on a centre and 1 point on a share nine times in ten, but another choice of orbitals often changes a share by 10 to 60% of itself, and typically moves a centre by 0.1 eV, or by 0.3 for an early metal's d and 0.7 for a metal's p."}, "notes": ["Our DFT code projects the states on free atoms' orbitals, made orthogonal by Löwdin's method, and our own script averages over energy, so counts and shares are approximate.", "A shell's centre is the mean energy of the middle 80% of its filled states, over all its element's atoms, and its marks are the means around their 10% and 90% points. Its count includes its share of the bonds, so a formally empty shell has one too.", "Energies are from the Fermi level, and states are counted down to −12 eV, or −17 for In 5s and In 5p. A shell may have gaps between its marks, so its centre is a mean and needn't be a level. Weight in a distant band can pull a mark far out, and the centre too.", "Densities of states are of both spins, and are converged to about 5%, except beside narrow peaks and in dips. Those at the Fermi level are averaged over about 0.1 eV, so beside a steep edge they take in its tail.", "The rest of the states lies in shells that aren't named, such as most elements' outer s, or in no orbital, as between the atoms. Most metals' empty p shells aren't projected on, so their neighbours' counts and shares take in part of that weight.", "The empty d shell of Sr is projected on for the shares, and not for the counts.", "The d shell of Sr is wide enough to take in part of the neighbours' states, so its weight at the Fermi level can be too high.", "These states are calculated without spin–orbit coupling, which would split In 5p and Pt 5d."], "structure": {"cell": {"a": 5.823, "c": 4.278}, "sites": [["Sr", "1a", 0, 0, 0], ["Pt", "3g", 0.5, 0, 0.5], ["In", "2c", "1/3", "2/3", 0]], "relaxed_in": "r²SCAN", "starting_structure": "a calculated one from the Alexandria database"}, "values": {"filled_shells": {"Pt 5d": {"electrons_per_atom": 9.1, "centre_eV": -3.16, "lower_mark_eV": -5.0, "upper_mark_eV": -1.6}, "In 5s": {"electrons_per_atom": 1.2, "centre_eV": -6.4, "lower_mark_eV": -8.9, "upper_mark_eV": -1.6}, "In 5p": {"electrons_per_atom": 2.3, "centre_eV": -3.6, "lower_mark_eV": -7.0, "upper_mark_eV": -0.6}}, "states_at_the_fermi_level_per_eV_per_atom": 0.27, "mean_states_per_eV_per_atom_in_ranges_from_the_fermi_level": {"−1.5 to 0 eV": 0.42, "−0.3 to 0 eV": 0.34, "0 to 0.3 eV": 0.23, "0 to 1.5 eV": 0.39}, "shares_at_the_fermi_level_percent": {"In 5p": 35, "Pt 5d": 32, "Sr 4d": 11, "In 5s": 6, "the rest": 15}, "states_at_the_fermi_level_per_eV_per_atom_of_its_element": {"Sr 4d": 0.17, "Pt 5d": 0.17, "In 5s": 0.052, "In 5p": 0.29}}, "ground_state": {"method": "r²SCAN", "program": "our DFT code", "energy_above_hull_meV_per_atom": 24, "magnetic_order": "none"}, "notes_on_the_results": {"notes": ["Within 1.5 eV of the Fermi level the density of states, per eV and atom and averaged over about 0.1 eV, is highest (0.63) at +0.80 eV. Within 1.5 eV of the Fermi level it is lowest (0.22) at +0.30 eV."]}, "run_times": {"this_property": ["Our DFT code, r²SCAN single point with density of states, 2 runs (6 atoms, 392 k-points, 2,535-point k-mesh for the density of states): 26 to 27 s each on 4 vCPUs (AMD EPYC).", "Of these, the runs added for the analysis of the shells (methods run: r²SCAN) used 1.7 vCPU-minutes.", "Of these, the runs added for the analysis of the Fermi level (methods run: r²SCAN) used 1.8 vCPU-minutes.", "A calculation may also rest on runs that weren't added for it."]}}